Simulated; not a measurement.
{"formula": "BaLaAlSe4", "space_group": "P2_1/m", "property": "relaxed structure and formation energy", "method": {"name": "r²SCAN+rVV10", "program": "dft", "known_error": "On compounds with a large volume per atom in our tests, it missed measured formation enthalpies by 0.06 eV per atom and volumes by 1.7% on average. Its competing phases and elements may have used any of our builds. Put on one zero, their energies agreed within 0.13 meV per atom in nine of ten, but about one magnetic run in fifty ended in another state."}, "notes": ["A learned potential took the relaxation's first steps, and DFT finished it. No distortion of lower symmetry was looked for, except any that an order of spins or orbitals brings, so the crystal may be unstable against one.", "The hull is built from a list of measured and predicted phases of these elements, in the same method. Most of those were relaxed by a learned potential and then loosely by DFT, which in a few left the potential's cell as it was.", "A label such as Se1 counts that element's sites, in the structure's order.", "The formation energy is relative to bcc Ba, double hcp La, fcc Al and trigonal Se.", "Our list of phases has no other structure of this formula, so none was compared.", "The gap in r²SCAN+rVV10 is typically 20 to 30% too narrow, by our tests."], "caution": "Some of these results are doubtful; see the notes after them.", "structure": {"cell": {"a": 6.908, "b": 6.964, "c": 8.811, "beta": 107.99}, "sites": [["Ba", "2e", 0.241, 0.25, 0.4353], ["La", "2e", 0.2715, 0.25, 0.9454], ["Al", "2e", 0.7236, 0.25, 0.8129], ["Se", "2e", 0.9174, 0.25, 0.6347], ["Se", "2e", 0.9217, 0.25, 0.0836], ["Se", "4f", 0.4904, 0.5088, 0.764]], "relaxed_in": "r²SCAN+rVV10", "before_relaxation": {"source": "a calculated one from the Alexandria database", "space_group": "P2_1/m", "cell": {"a": 6.988, "b": 7.052, "c": 8.906, "beta": 107.69}, "sites": [["Ba", "2e", 0.2422, 0.25, 0.4354], ["La", "2e", 0.2715, 0.25, 0.9455], ["Al", "2e", 0.7266, 0.25, 0.816], ["Se", "2e", 0.9213, 0.25, 0.6382], ["Se", "2e", 0.9263, 0.25, 0.0844], ["Se", "4f", 0.4933, 0.5081, 0.7673]]}}, "values": {"formation_energy_eV_per_atom": -1.942, "energy_above_hull_meV_per_atom": 8, "cohesive_energy_eV_per_atom": 4.94, "band_gap_eV": 1.66, "gap_is_direct": false, "least_direct_gap_eV": 1.93, "density_g_per_cm3": 5.1, "volume_Å3_per_atom": 28.8, "magnetic_order": "none", "dimensions_of_bonding": 3, "is_polar": false, "nearest_neighbours_Å": {"Al–Se": 2.35, "La–Se": 3.02, "Ba–Se": 3.2}, "neighbours": {"Ba": "8 Se at 3.20 to 3.64 Å", "La": "8 Se (6 at 3.02 to 3.10 and 2 at 3.71 Å) and 2 Al at 3.60 and 3.66 Å [1 more Se at 4.28 Å]", "Al": "4 Se (1 at 2.35, 1 at 2.36 and 2 at 2.37 Å) [AlSe₄ tetrahedron, angles 99 to 114°]", "Se1": "1 Al at 2.36 Å, 1 La at 3.06 Å and 3 Ba (1 at 3.24 and 2 at 3.64 Å)", "Se2": "1 Al at 2.35 Å, 3 La (1 at 3.02 and 2 at 3.71 Å) and 1 Ba at 3.20 Å", "Se3": "1 Al at 2.37 Å, 2 La at 3.08 and 3.10 Å and 2 Ba at 3.37 and 3.39 Å"}, "shortest_distances_of_other_pairs_Å": {"Ba–Al": 3.92}, "lowest_mixture_of_other_formulas": [{"formula": "BaAl2Se4", "space_group": "Cccm", "share_of_atoms": 0.5, "formation_energy_eV_per_atom": -1.517, "structure_is_from": "the Materials Project"}, {"formula": "BaLa2Se4", "space_group": "I-42d", "share_of_atoms": 0.5, "formation_energy_eV_per_atom": -2.383, "structure_is_from": "the Materials Project"}], "energy_above_that_mixture_meV_per_atom": 8}, "notes_on_the_results": {"notes": ["In a separate calculation of its elastic constants at 0 K, a strain lowered the structure's energy, so it came out mechanically unstable. These values are for it undistorted.", "Through its 8 Se, Ba shares faces with 2 La, edges with 4 Ba, 2 La and 3 Al, and corners with 2 Ba, 4 La and 2 Al. Through its 8 Se, La shares faces with 2 Ba, edges with 2 Ba, 4 La and 4 Al, and corners with 4 Ba and 2 La. Through its 4 Se, Al shares edges with 3 Ba and 4 La, and corners with 2 Ba.", "No moments survive from a start with parallel spins.", "The band gap is indirect, from Γ to the zone-boundary point k = (0.5, 0, 0). The least direct gap lies at a point near k = (0.42, 0, −0.01). Here k is in the reciprocal axes of the conventional cell."]}, "run_times": {"relaxation_and_ground_state": ["The learned potential PET-MAD, first guess at the structure, which DFT may not use (14 atoms): 11 s on 4 vCPUs (AMD EPYC).", "r²SCAN+rVV10 single point (14 atoms, 24 k-points, spin-polarised): 29 s on 4 vCPUs (AMD EPYC).", "r²SCAN+rVV10 single point (14 atoms, 96 k-points): 9 s on 16 vCPUs (AMD EPYC).", "r²SCAN+rVV10 relaxation (14 atoms, 24 k-points, 6 steps): 15 s on 16 vCPUs (AMD EPYC).", "r²SCAN+rVV10 single point with band energies, 3 runs (14 atoms, 24 k-points): from 8 s (bands at 22 k-points) to 15 s (bands at 76 k-points) on 16 vCPUs (AMD EPYC), summing to 33 s.", "Together these used 18 vCPU-minutes."]}}